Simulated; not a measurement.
{"formula": "InSb2Se", "space_group": "Cm", "property": "electric field gradients and quadrupole couplings", "method": {"name": "r²SCAN+rVV10", "program": "dft", "known_error": "In our tests on 74 crystals, 83 quadrupole couplings of various elements lay typically 10% from the measured ones, and within 25% four times in five, though small ones can be far off."}, "notes": ["The gradients are for atoms at rest. Vzz is the tensor's principal value of largest size. A coupling is the size of eQVzz/h, for the isotope's tabulated quadrupole moment Q (Stone, IAEA, INDC(NDS)-0833, 2021). A site's number counts its element's sites in the structure's order.", "Spin–orbit coupling is left out, which can move the gradients at and beside In and Sb. In our tests it moved some heavy elements' by next to nothing, and Bi's in Bi₂Se₃ by over half."], "values": {"sites": {"In1": {"Vzz_1e21_V_per_m2": -6.42, "asymmetry": 0.57, "isotope": "115In", "quadrupole_coupling_size_MHz": 120, "highest_NQR_line_MHz": 19.4}, "In2": {"Vzz_1e21_V_per_m2": -5.71, "asymmetry": 0.38, "isotope": "115In", "quadrupole_coupling_size_MHz": 107, "highest_NQR_line_MHz": 17.6}, "Sb1": {"Vzz_1e21_V_per_m2": -5.24, "asymmetry": 0.4, "Vzz_axis": "at 72° to its shortest bond (to Sb)", "isotope": "121Sb", "quadrupole_coupling_size_MHz": 68.8, "highest_NQR_line_MHz": 20.1}, "Sb2": {"Vzz_1e21_V_per_m2": -2.9, "asymmetry": 0.56, "Vzz_axis": "at 60° to its shortest bond (to Sb)", "isotope": "121Sb", "quadrupole_coupling_size_MHz": 38.1, "highest_NQR_line_MHz": 10.8}, "Sb3": {"Vzz_1e21_V_per_m2": -5.04, "asymmetry": 0.42, "Vzz_axis": "at 51° to its shortest bond (to Sb)", "isotope": "121Sb", "quadrupole_coupling_size_MHz": 66.1, "highest_NQR_line_MHz": 19.2}, "Sb4": {"Vzz_1e21_V_per_m2": 20.6, "asymmetry": 0.29, "Vzz_axis": "towards a neighbouring Se", "isotope": "121Sb", "quadrupole_coupling_size_MHz": 270, "highest_NQR_line_MHz": 79.7}, "Se1": {"Vzz_1e21_V_per_m2": 18.5, "asymmetry": 0.09}, "Se2": {"Vzz_1e21_V_per_m2": 3.22, "asymmetry": 0.35}}}, "structure": {"cell": {"a": 14.335, "b": 4.212, "c": 7.913, "beta": 106.58}, "sites": [["In", "2a", 0, 0, 0], ["In", "2a", 0.2546, 0, 0.7437], ["Sb", "2a", 0.1058, 0, 0.4034], ["Sb", "2a", 0.3578, 0, 0.1379], ["Sb", "2a", 0.4933, 0, 0.4934], ["Sb", "2a", 0.7428, 0, 0.2357], ["Se", "2a", 0.6131, 0, 0.9224], ["Se", "2a", 0.8629, 0, 0.6793]], "relaxed_in": "r²SCAN+rVV10", "starting_structure": "a calculated one from the Alexandria database"}, "ground_state": {"method": "r²SCAN+rVV10", "program": "dft", "energy_above_hull_meV_per_atom": 95, "magnetic_order": "none"}, "notes_on_the_results": {"notes": ["By Löwdin's projections, Sb1's p orbital along the axis of Vzz holds 1.13 electrons, and the two across it 1.07 each on average; Sb3's p orbital along the axis of Vzz holds 1.07 electrons, and the two across it 0.99 each on average; Sb4's p orbital along the axis of Vzz holds 0.83 electrons, and the two across it 1.06 each on average. These counts move charge from anions to cations, so they compare only between sites with like neighbours, and to about 0.03 electron. In our tests such counts followed large changes of a gradient, but not always those of about 10%.", "At In1, In2, Se1 and Se2, a coarser mesh of k-points may change the gradient by up to a quarter, or by 0.04 × 10²¹ V/m² where it is small."]}, "run_times": {"this_property": ["r²SCAN+rVV10 single point with electric field gradients, 2 runs (8 atoms): 33 s (864 k-points) and 50 s (1,760 k-points) on 16 vCPUs (AMD EPYC).", "r²SCAN+rVV10 single point (8 atoms, 432 k-points): 29 s on 16 vCPUs (AMD EPYC).", "Together these used 30 vCPU-minutes."]}}